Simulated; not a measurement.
{"formula": "Ni2IrZn", "space_group": "Cm", "property": "relaxed structure and formation energy", "method": {"name": "r²SCAN", "program": "dft", "known_error": "On magnetic metals in our tests, it missed measured formation enthalpies by 0.08 eV per atom and volumes by 2% on average. Its competing phases and elements may have used any of our builds. Put on one zero, their energies agreed within 0.13 meV per atom in nine of ten, but about one magnetic run in fifty ended in another state."}, "notes": ["A learned potential took the relaxation's first steps, and DFT finished it. No distortion of lower symmetry was looked for, except any that an order of spins or orbitals brings, so the crystal may be unstable against one.", "The values with spin–orbit coupling rest on a further run, with no atom moved and the spins started along c. All the others leave it out.", "The hull is built from a list of measured and predicted phases of these elements, in the same method. Most of those were relaxed by a learned potential and then loosely by DFT, which in a few left the potential's cell as it was.", "In our tests the cohesive energies of 22 transition metals missed by 0.4 eV per atom on average, and a compound carries its elements' errors in proportion.", "The states at the Fermi level are averaged over about 0.1 eV.", "A label such as Ni1 counts that element's sites, in the structure's order.", "The formation energy is relative to ferromagnetic fcc Ni, fcc Ir and hcp Zn.", "r²SCAN can give a metal moments that are too large, or that the real one lacks, and can choose the wrong order."], "values": {"formation_energy_eV_per_atom": -0.102, "energy_above_hull_meV_per_atom": 36, "cohesive_energy_eV_per_atom": 4.58, "band_gap_eV": 0.0, "states_at_fermi_level_per_eV_per_atom": 0.76, "unenhanced_sommerfeld_coefficient_mJ_per_K2_per_mol_of_atoms": 1.79, "density_g_per_cm3": 12.83, "volume_Å3_per_atom": 12.13, "magnetic_order": "antiferromagnetic", "kind_of_order_is_decided_in_this_method": true, "net_moment_μB_per_formula_unit": 0.0, "formation_energy_with_spin_orbit_eV_per_atom": -0.11, "band_gap_with_spin_orbit_eV": 0.0, "states_at_fermi_level_with_spin_orbit_per_eV_per_atom": 0.75, "dimensions_of_bonding": 3, "is_polar": true, "nearest_neighbours_Å": {"Ni–Ir": 2.52, "Ni–Zn": 2.53}, "neighbours": {"Ni1": "4 Ir (2 at 2.53 and 2 at 2.62 Å), 3 Zn (2 at 2.53 and 1 at 2.54 Å) and 5 Ni (2 at 2.55, 1 at 2.62 and 2 at 2.63 Å) [cuboctahedron]", "Ni2": "3 Ir (2 at 2.52 and 1 at 2.54 Å), 4 Zn (2 at 2.53 and 2 at 2.62 Å) and 5 Ni (2 at 2.55, 1 at 2.62 and 2 at 2.63 Å) [cuboctahedron]", "Ir": "7 Ni at 2.52 to 2.62 Å, 3 Zn (1 at 2.63 and 2 at 2.64 Å) and 2 Ir at 2.63 Å [cuboctahedron]", "Zn": "7 Ni (4 at 2.53, 1 at 2.54 and 2 at 2.62 Å), 3 Ir (1 at 2.63 and 2 at 2.64 Å) and 2 Zn at 2.63 Å [cuboctahedron]"}, "lowest_mixture_of_other_formulas": [{"formula": "NiIr", "space_group": "I4_1/amd", "share_of_atoms": 0.5, "formation_energy_eV_per_atom": -0.021, "structure_is_from": "Alexandria"}, {"formula": "NiZn", "space_group": "P4/mmm", "share_of_atoms": 0.5, "formation_energy_eV_per_atom": -0.254, "structure_is_from": "the Materials Project"}], "energy_above_that_mixture_meV_per_atom": 36}, "structure": {"cell": {"a": 8.504, "b": 2.634, "c": 4.418, "beta": 101.3}, "sites": [["Ni", "2a", 0, 0, 0], ["Ni", "2a", 0.2523, 0, 0.7427], ["Ir", "2a", 0.5042, 0, 0.5133], ["Zn", "2a", 0.7487, 0, 0.2295]], "relaxed_in": "r²SCAN", "before_relaxation": {"source": "a calculated one from the Alexandria database", "space_group": "Cm", "cell": {"a": 8.604, "b": 2.65, "c": 4.477, "beta": 100.82}, "sites": [["Ni", "2a", 0, 0, 0], ["Ni", "2a", 0.2515, 0, 0.7393], ["Ir", "2a", 0.5049, 0, 0.513], ["Zn", "2a", 0.7494, 0, 0.2277]]}}, "notes_on_the_results": {"notes": ["Another structure of this formula, one from Alexandria in space group Cmmm, lies 25 meV per atom below the crystal. That structure has a formation energy of −0.127 eV per atom and 12.0 Å³ per atom, and is listed with 4 atoms in its primitive cell. On its own mesh of k-points, that structure's gap is zero in r²SCAN."]}, "run_times": {"relaxation_and_ground_state": ["The learned potential PET-OMat, first guess at the structure, which DFT may not use (4 atoms): 6 s on 4 vCPUs (AMD EPYC).", "r²SCAN single point, 19 runs: from 8 s (4 atoms, 756 k-points, light settings) to 42 s (8 atoms, 384 k-points, spin-polarised, light settings) on 4 vCPUs (Intel Xeon), summing to 9.0 min.", "r²SCAN single point, 8 runs (8 atoms, spin-polarised): from 8 s (384 k-points, light settings) to 41 s (2,592 k-points) on 16 vCPUs, summing to 2.5 min.", "r²SCAN relaxation, 4 runs (spin-polarised): from 14 s (4 atoms, 784 k-points, 5 steps) to 2.2 min (8 atoms, 2,592 k-points, 4 steps) on 16 vCPUs (Intel Xeon), summing to 4.7 min.", "r²SCAN single point with band energies (8 atoms, 2,592 k-points, bands at 590 k-points, spin-polarised): 90 s on 16 vCPUs (Intel Xeon).", "r²SCAN single point with density of states (8 atoms, 225 k-points, 1,800-point k-mesh for the density of states, spin-polarised): 21 s on 16 vCPUs (Intel Xeon).", "r²SCAN+SOC single point with density of states (8 atoms, 225 k-points, 1,800-point k-mesh for the density of states): 81 s on 16 vCPUs (Intel Xeon).", "Together these used 3.4 vCPU-hours."]}}